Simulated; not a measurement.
{"formula": "BaCu2GeSeS3", "space_group": "P1", "property": "surface energy and band edges", "of": {"face": "(1 0 1)", "terminations": ["Se, with S at 0.09 Å beneath it as cut", "2 S, with BaCu2Ge at 1.27 Å beneath it as cut"]}, "method": {"name": "r²SCAN on a slab", "program": "dft"}, "notes": ["The cut breaks 5.8 Ba–S (3.28 to 3.31 Å) and 1.9 Ba–Se (3.34 Å) bonds per nm², besides 1.9 Cu–S (2.98 Å) and 1.9 Cu–Se (3.14 Å) contacts, for the two new faces together.", "The slab's two sides differ, so its energy and stress are their means, and any pair of numbers is in the order of the terminations.", "The slab is bare and stoichiometric. A learned potential (PET-OMat) chose its cut.", "The remaining notes are on the crystal's structure and ground state.", "r²SCAN puts Cu's and Ag's filled d levels too high, so such a compound's gap is typically 0.6 to 1.1 eV too narrow, and can close."], "caution": "Some of these results are doubtful; see the notes after them.", "values": {"mean_surface_energy_J_per_m2": null, "ionisation_energy_eV": null, "electron_affinity_eV": null}, "structure": {"cell": {"a": 6.283, "b": 6.287, "c": 6.332, "alpha": 60.86, "beta": 80.69, "gamma": 61.14}, "sites": [["Ba", "1a", 0, 0, 0], ["Cu", "1a", 0.3333, 0.4901, 0.6599], ["Cu", "1a", 0.6691, 0.4962, 0.3522], ["Ge", "1a", 0.5043, 0.9819, 0.513], ["Se", "1a", 0.4884, 0.3818, 0.1643], ["S", "1a", 0.1747, 0.9377, 0.5024], ["S", "1a", 0.5076, 0.0394, 0.8345], ["S", "1a", 0.8398, 0.6135, 0.5195]], "relaxed_in": "r²SCAN", "starting_structure": "a calculated one from the Open Quantum Materials Database", "slab": {"atoms": 40, "thickness_A": 18.5, "surface_cell": {"a": 6.29, "b": 8.17, "gamma": 89.6}}}, "ground_state": {"method": "r²SCAN", "program": "dft", "energy_above_hull_meV_per_atom": 49, "magnetic_order": "none"}, "notes_on_the_results": {"notes": ["As cut, the slab has an electric field inside, from a polar cut or from charge that passes between its sides, and it wasn't relaxed. Another termination of this face needn't have one. Such a field tilts a slab's levels, and makes its energy depend on its thickness. So its figures are unreliable, and none is given as a value."], "on_the_method": {"known_error": "None applies, since it gives no value."}}, "run_times": {"this_property": ["The learned potential PET-OMat, first guess at the structure, which DFT may not use (8 atoms): 13 s on 4 vCPUs (AMD EPYC).", "The learned potential PET-OMat, screening and relaxations of candidate slabs, 4 runs (at most 128 atoms): from 64 s (1 face) to 6.2 min (13 faces) on 16 vCPUs, summing to 13 min.", "r²SCAN single point, 9 runs: from 13 s (16 atoms, 105 k-points) to 99 s (48 atoms, 15 k-points, cell with vacuum) on 16 vCPUs, summing to 7.4 min.", "r²SCAN single point, 2 runs (8 atoms): 49 s (180 k-points) and 54 s (200 k-points) on 4 vCPUs (Intel Xeon).", "r²SCAN relaxation in a fixed cell, 3 runs (cell with vacuum): from 19 s (24 atoms, 12 k-points, 4 steps) to 1.9 min (40 atoms, 12 k-points, 11 steps) on 16 vCPUs, summing to 3.1 min.", "r²SCAN single point with band energies (40 atoms, 20 k-points, bands at 20 k-points, cell with vacuum): 46 s on 16 vCPUs (AMD EPYC).", "r²SCAN single point with band energies (8 atoms, 5×5×5 k-mesh, bands at 1 k-point): 37 s on 4 vCPUs (Intel Xeon).", "HSE06 single point with band energies (8 atoms, 5×5×5 k-mesh, bands at 1 k-point): 60 s on 16 vCPUs (AMD EPYC).", "Together these used 6.8 vCPU-hours.", "These runs were for 4 cuts of its faces together."]}}